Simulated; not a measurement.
{"formula": "Bi2Sn2Te5", "space_group": "P-3m1", "property": "Seebeck coefficient against doping and temperature", "of": {"carriers": "electrons"}, "method": {"name": "Boltzmann equation at a constant relaxation time, on r²SCAN's bands with spin–orbit coupling and without rVV10", "program": "The DFT code and BoltzTraP2 26.3.1", "known_error": "In our tests on six undoped semimetals at 300 K, it had the wrong sign in four, and missed the measured coefficients by 9 to 177 μV/K. In later tests with the DFT code on ScAs and WSi₂, whose bands overlap by over 1 eV, it had the right signs, and missed their small coefficients by up to 7 μV/K. In our tests on 18 doped crystals with gaps under 1 eV in r²SCAN, it missed 76 measured coefficients by 24 μV/K in the median, and nine in ten by under 100. Our checks add no k-points between the lines that a note describes, so a value can occasionally be off by several times what they show, above all where many bands cross near an edge, as in a supercell."}, "notes": ["Each mass is that of one parabolic band with as many electrons and the same conductivity or Seebeck coefficient. Those are of the electrons alone, and count the undoped crystal's own among them.", "The values without an axis are for grains of all orientations side by side.", "While one sign of carrier conducts, the coefficient depends on how the relaxation time changes with energy, and not on its length. The second set of values has scattering in proportion to the density of states, which in doped crystals missed measurements by more, nearly always falling short, and sometimes had the wrong sign. Among undoped semimetals it had the measured sign in CoSi, NbP, NbAs, TaAs and ScAs, but on r²SCAN's bands not in Fe₂VAl.", "Doping only moves the Fermi level in the static crystal's bands, which is crude at 10²¹ per cm³. Phonon drag and polarons are left out, and whether the crystal can be so doped or so heated isn't calculated.", "The remaining notes are on the crystal's structure and ground state.", "Without spin–orbit coupling, the gap in r²SCAN+rVV10 of a compound of Pb, Bi or Po can be far wider than the real one, as it is in PbTe and Bi₂Te₃.", "With spin–orbit coupling a gap in r²SCAN+rVV10 is usually too narrow, so it needn't be nearer the real one than the gap without."], "caution": "Some of these results are doubtful; see the notes after them.", "values": {"net_doping_per_cm3": [1e+18, 1e+19, 1e+20, 1e+21], "seebeck_coefficient_microvolt_per_K": {"300 K": [126, 78, -46, null], "600 K": [116, 104, -16, null], "900 K": [99, 94, 23, -108]}, "seebeck_coefficient_with_scattering_by_density_of_states_microvolt_per_K": {"300 K": [-14, -31, -49, null], "600 K": [-49, -52, -47, null], "900 K": [-40, -40, -33, 4]}, "seebeck_coefficient_by_axis_microvolt_per_K": {"a": {"300 K": [96, 46, -47, null], "600 K": [82, 70, -31, null], "900 K": [68, 62, 1, -95]}, "c": {"300 K": [256, 254, -38, null], "600 K": [267, 269, 168, null], "900 K": [234, 233, 172, -163]}}, "conductivity_over_relaxation_time_1e18_per_ohm_m_s": {"300 K": [3.5, 3.2, 6.7, null], "600 K": [8.0, 7.8, 7.6, null], "900 K": [12, 12, 11, 38]}, "conductivity_over_relaxation_time_by_axis_1e18_per_ohm_m_s": {"a": {"300 K": [4.3, 4.1, 9.8, null], "600 K": [9.9, 9.7, 11, null], "900 K": [15, 14, 14, 45]}, "c": {"300 K": [2.0, 1.5, 0.6, null], "600 K": [4.4, 4.0, 1.6, null], "900 K": [6.8, 6.5, 4.3, 22]}}, "undoped_seebeck_coefficient_microvolt_per_K": {"300 K": 130, "600 K": 117, "900 K": 100}, "undoped_seebeck_coefficient_with_scattering_by_density_of_states_microvolt_per_K": {"300 K": -12, "600 K": -49, "900 K": -40}, "undoped_seebeck_coefficient_by_axis_microvolt_per_K": {"a": {"300 K": 101, "600 K": 83, "900 K": 69}, "c": {"300 K": 255, "600 K": 266, "900 K": 234}}, "undoped_conductivity_over_relaxation_time_1e18_per_ohm_m_s": {"300 K": 3.6, "600 K": 8.1, "900 K": 12}, "undoped_conductivity_over_relaxation_time_by_axis_1e18_per_ohm_m_s": {"a": {"300 K": 4.4, "600 K": 9.9, "900 K": 15}, "c": {"300 K": 2.0, "600 K": 4.4, "900 K": 6.8}}, "undoped_carriers_of_each_sign_per_cm3": {"300 K": 1.5e+19, "600 K": 4.8e+19, "900 K": 9.4e+19}, "fermi_level_above_the_conduction_band_bottom_eV": {"300 K": [0.05, 0.06, 0.17, null], "600 K": [0.08, 0.09, 0.17, null], "900 K": [0.12, 0.13, 0.18, 0.52]}, "conductivity_mass_in_electron_masses": {"300 K": [0.32, 0.33, 0.42, null], "600 K": [0.42, 0.42, 0.47, null], "900 K": [0.51, 0.51, 0.55, 0.75]}, "seebeck_mass_in_electron_masses": {"300 K": [0.47, 0.48, 0.36, null], "600 K": [0.4, 0.4, 0.35, null], "900 K": [0.42, 0.42, 0.43, 1.3]}, "highest_power_factor_over_relaxation_time_1e10_W_per_m_K2_s": {"300 K": 7.5, "600 K": 27, "900 K": 44}, "doping_at_that_power_factor_per_cm3": {"300 K": 8e+20, "600 K": 9e+20, "900 K": 1e+21}, "seebeck_coefficient_at_that_power_factor_microvolt_per_K": {"300 K": -51, "600 K": -88, "900 K": -108}, "overlap_of_these_bands_eV": 0.03}, "structure": {"cell": {"a": 4.43, "c": 17.761}, "sites": [["Bi", "2c", 0, 0, 0.323], ["Sn", "2d", "1/3", "2/3", 0.1048], ["Te", "1a", 0, 0, 0], ["Te", "2d", "1/3", "2/3", 0.4179], ["Te", "2d", "1/3", "2/3", 0.7923]], "relaxed_in": "r²SCAN+rVV10", "starting_structure": "a calculated one from the Open Quantum Materials Database"}, "ground_state": {"method": "r²SCAN+rVV10", "program": "dft", "energy_above_hull_meV_per_atom": 3, "magnetic_order": "none"}, "notes_on_the_results": {"notes": ["The undoped crystal's own electrons and holes change the coefficient by 10 μV/K or more up to 10¹⁹ per cm³ at 300 K, up to 10²⁰ at 600 K and up to 10²⁰ at 900 K, and the second set's often at heavier doping and lower temperature too. Those values, of which some even have their sign reversed, hang on the overlap, and on giving electrons and holes the same relaxation time. r²SCAN can close a real gap. HSE06 gives these bands no gap.", "The bands have an overlap of 0.03 eV, against a gap of 0.60 eV without spin–orbit coupling. A narrow gap or an overlap can change much with the method, and these results with it.", "The sums count the calculated bands' states within 1.2 eV of the band edges, with BoltzTraP2's limit on the Fermi function's argument (fd._FD_XMAX) set to 60. For the second set, our script finds the mean squared velocity at each energy in bins of 0.005 meV, on up to eight randomly shifted k-meshes.", "BoltzTraP2 interpolated the bands from 4,498 k-points that symmetry leaves distinct, and misses further points near the edges by about 1 meV. The crystal's lattice planes lie up to 17.8 Å apart, so each k-point near a band edge was put on a line of 16 across the zone, at right angles to those planes. As a check, the sums were repeated with lines of half as many, and with a Fourier series that is smoother from one line to the next, and on a coarser mesh of the interpolated bands, each time with other random shifts. That changes the given tables of Seebeck coefficients and conductivities by 1% or less, with a coefficient's size taken as at least 86 μV/K and at most 500.", "The undoped values hang on the overlap, and the coefficient above all on the assumption that electrons and holes have the same relaxation time. At 300, 600 and 900 K the two sets disagree even in its sign, so the bands alone don't settle it.", "A null Seebeck coefficient at one doping is where the Fermi level would lie over 0.5 eV beyond the overlap, which wasn't calculated.", "The highest power factor is sought among the dopings of 10¹⁷ to 10²¹ per cm³ that give the coefficient the carriers' own sign, and leave the Fermi level within 0.5 eV of the overlap. At 300, 600 and 900 K it is still rising at one of those limits. At 300 and 600 K its coefficient is under 100 μV/K in size, so the carriers' own conduction of heat would leave a poor thermoelectric."]}, "run_times": {"this_property": ["r²SCAN single point, 2 runs (9 atoms): 9 s (36 k-points) and 9 s (225 k-points) on 4 vCPUs.", "r²SCAN single point with band energies, 2 runs (9 atoms, 98 k-points): 14 s (bands at 23 k-points) and 29 s (bands at 71 k-points) on 4 vCPUs (Intel Xeon).", "r²SCAN+SOC single point with band energies, 4 runs (9 atoms, 98 k-points): from 25 s (bands at 27 k-points) to 76 s (bands at 199 k-points) on 16 vCPUs (AMD EPYC), summing to 3.5 min.", "r²SCAN+SOC single point with band energies, 16 runs (9 atoms, 98 k-points): from 57 s to 6.0 min (both of those: bands at 245 k-points) on 16 vCPUs (Intel Xeon), summing to 47 min.", "BoltzTraP2, band interpolation and Boltzmann transport, 2 runs (9 atoms, 8 bands, 4,498 irreducible k-points): 3.0 to 4.5 min each on 16 vCPUs.", "BoltzTraP2, band interpolation and Boltzmann transport, 2 runs (9 atoms, 8 bands): 1.8 min (2,258 irreducible k-points) and 3.2 min (4,498 irreducible k-points) on 4 vCPUs (AMD EPYC).", "Together these used 16 vCPU-hours."]}}